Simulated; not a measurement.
{"material": "amorphous B₆₅N₃₅ at 2.547 g/cm³", "family": "covalent amorphous films", "design": {"base": "B", "second": "N", "second_percent": 35, "third": null, "third_percent": 0, "fourth": null, "fourth_percent": 0, "packing": 79}, "nominal_atomic_percent": {"B": 65.0, "N": 35.0}, "method": "One cell of this glass, which learned potentials quenched from the melt and DFT then relaxed. One cell's values scatter about the glass's. Springs hindered gas molecules from forming while it was hot, and where there is Si they also hinder any O from bonding to C or H. The density is an input. So fast a quench leaves far more dangling bonds than a real film has, and the composition may really crystallise or unmix. VASP then calculated the cells in r²SCAN+rVV10 at one k-point, without spin. A cell counts as relaxed if no force is over 0.15 eV/Å. A learned potential proposes how the ions follow a strain or a field, and directions in which it slides are pinned. That can leave one cell's modulus a fifth too high. The moduli are Voigt's averages, an upper bound. Neighbours are counted within 0.4 Å of the sum of their covalent radii but not across four-membered rings, and their means are over the atoms other than hydrogen. The mean bond length averages each kind of bond's median, and leaves out bonds to hydrogen. The formation energy is from the elements' crystals and molecules, whose runs had their own cutoff and k-meshes, with no correction. The electrons' responses are plain r²SCAN's. The spectrum is of independent electrons on a finer mesh, with the empty bands raised by HSE06's shift. The index is at 633 nm, from ε∞ in a finite field, with that spectrum's dispersion. A defect's absorption can pull a cell's index below √ε∞.", "check_against_measurements": {"summary": "Against measurements on deposited films, at their measured densities, this method's mean error, and its root-mean-square error in a change, were: Young's modulus 15% high and 31% (9 cases, and 4 with no value); index 31% high and 76% (10 cases, and 7 with no value); dielectric constant κ 4% low and 23% (13 cases, and 1 with no value). Over amorphous materials of all sorts, they were 1% high and 2% for 50 bond lengths, and 1% high and 13% for 53 coordination numbers. The index did no better than predicting no change. No formation energy or thermal conductivity was compared.", "properties": {"Young's modulus": {"bar": "missed, with an error in a change of 31%, against a bar of 22% and 143% for predicting no change", "least_change_taken_as_resolved": "37%"}, "dielectric constant κ": {"bar": "missed, with an error in a change of 23%, against a bar of 15% and 40% for predicting no change", "least_change_taken_as_resolved": "27%"}, "mean bond length": {"bar": "missed, with an error in a change of 2.7% among films, against a bar of 2% and 22% for predicting no change", "least_change_taken_as_resolved": "4%"}, "mean coordination number": {"bar": "missed, with an error in a change of 13% (15% among films), against a bar of 10% and 69% for predicting no change", "least_change_taken_as_resolved": "17%"}}, "failed": {"refractive index": "an error in a change of 76%, against a bar of 3.5% and 18% for predicting no change"}}, "atoms_in_the_cell": {"B": 65, "N": 35}, "density_g_per_cm3": 2.547, "youngs_modulus_gpa": 363.485, "mean_coordination": 3.94, "mean_bond_length_angstrom": 1.612, "formation_energy_ev_per_atom": -0.573, "pressure_gpa": -1.354, "bulk_modulus_gpa": 213.914, "shear_modulus_gpa": 149.361, "hse06_gap_between_levels_at_gamma_ev": 1.199, "failures": ["It gave no response to a field. Its ε∞ was very uneven or far too large, as a level in the gap can make it, and is left out."], "structure_from_the_learned_potential": {"cubic_cell_side_angstrom": 9.196, "positions_angstrom": {"B": [[6.864, 4.386, 8.962], [7.598, 4.686, 5.866], [8.12, 4.521, 0.987], [8.677, 3.533, 5.142], [8.537, 3.989, 8.542], [8.706, 8.77, 8.943], [3.791, 8.102, 2.198], [6.405, 2.12, 1.471], [1.995, 2.947, 7.426], [2.109, 7.865, 6.242], [7.528, 0.249, 4.33], [8.433, 8.365, 2.541], [6.581, 8.113, 0.952], [9.031, 6.927, 0.771], [5.406, 4.321, 3.693], [4.14, 4.43, 7.813], [6.845, 8.774, 2.545], [1.594, 1.631, 3.202], [5.869, 2.965, 9.173], [1.594, 2.318, 0.668], [6.494, 3.882, 1.412], [1.684, 4.187, 2.578], [3.527, 4.553, 5.361], [5.636, 0.619, 2.082], [3.26, 3.241, 3.439], [6.627, 8.192, 7.682], [3.777, 8.665, 8.408], [8.72, 2.002, 8.825], [5.889, 0.105, 3.75], [5.355, 0.884, 6.797], [1.755, 1.06, 5.655], [8.87, 4.996, 7.241], [2.061, 6.517, 1.968], [0.066, 3.253, 0.782], [1.983, 6.003, 4.419], [8.575, 5.989, 3.071], [6.569, 5.548, 4.829], [0.03, 6.604, 7.205], [5.959, 2.171, 5.784], [1.568, 8.898, 1.292], [3.346, 1.226, 1.944], [6.05, 5.966, 8.676], [1.65, 5.42, 6.914], [7.954, 3.02, 1.998], [3.783, 1.974, 8.395], [1.955, 8.411, 3.834], [1.73, 7.272, 8.686], [5.523, 7.63, 3.639], [8.043, 4.776, 4.107], [7.832, 3.093, 3.662], [5.421, 6.138, 1.914], [7.527, 1.955, 4.871], [7.016, 1.466, 0.022], [1.231, 3.518, 5.117], [6.112, 2.752, 4.219], [2.012, 4.794, 0.124], [5.809, 3.953, 5.711], [3.861, 6.962, 7.958], [6.345, 8.358, 5.205], [1.591, 0.534, 8.084], [7.304, 2.823, 8.094], [7.651, 6.223, 6.675], [5.33, 1.977, 3.006], [8.359, 7.912, 4.834], [7.295, 2.968, 6.417]], "N": [[0.139, 0.755, 8.356], [5.713, 4.795, 2.303], [4.243, 0.139, 1.653], [1.886, 0.035, 6.626], [4.522, 5.794, 8.28], [8.645, 7.249, 6.066], [1.824, 1.222, 1.741], [2.238, 1.937, 8.496], [6.104, 8.873, 6.556], [8.567, 5.849, 1.581], [2.233, 8.679, 9.053], [1.701, 0.626, 4.205], [3.956, 4.288, 4.021], [0.062, 8.4, 1.279], [1.745, 2.471, 6.094], [1.712, 3.096, 3.591], [8.781, 7.362, 3.536], [2.046, 6.178, 0.565], [4.36, 0.723, 7.943], [1.668, 3.773, 1.149], [2.139, 7.405, 4.832], [2.36, 6.83, 7.314], [4.491, 3.166, 8.62], [4.545, 7.018, 2.734], [1.849, 5.567, 3.008], [6.033, 6.824, 0.786], [7.094, 8.956, 8.964], [0.14, 7.312, 8.545], [2.266, 7.993, 2.362], [2.031, 4.937, 5.465], [4.471, 4.319, 6.341], [6.76, 6.778, 7.647], [2.242, 4.366, 7.895], [6.152, 6.924, 4.71], [3.908, 2.237, 2.706]]}}, "structure_relaxed_by_dft": {"cubic_cell_side_angstrom": 9.196, "positions_angstrom": {"B": [[6.879, 4.402, 8.948], [7.577, 4.656, 5.842], [8.117, 4.568, 0.985], [8.696, 3.543, 5.153], [8.565, 4.031, 8.548], [8.694, 8.792, 8.953], [3.8, 8.1, 2.19], [6.436, 2.12, 1.455], [2.016, 2.934, 7.433], [2.097, 7.85, 6.239], [7.537, 0.261, 4.348], [8.407, 8.394, 2.567], [6.556, 8.113, 0.95], [9.033, 6.955, 0.799], [5.307, 4.145, 3.507], [4.141, 4.432, 7.815], [6.811, 8.73, 2.557], [1.558, 1.624, 3.204], [5.898, 2.973, 9.145], [1.567, 2.296, 0.673], [6.496, 3.873, 1.383], [1.61, 4.196, 2.586], [3.559, 4.555, 5.352], [5.656, 0.636, 2.121], [3.228, 3.216, 3.461], [6.613, 8.166, 7.668], [3.743, 8.642, 8.423], [8.764, 2.037, 8.838], [5.88, 0.107, 3.788], [5.319, 0.856, 6.806], [1.776, 1.056, 5.657], [8.968, 5.029, 7.238], [2.058, 6.515, 1.966], [0.104, 3.313, 0.789], [1.99, 5.996, 4.42], [8.642, 6.023, 3.1], [6.871, 5.743, 4.803], [9.143, 6.69, 7.234], [5.919, 2.128, 5.779], [1.556, 8.892, 1.3], [3.343, 1.211, 1.946], [6.049, 5.951, 8.658], [1.673, 5.379, 6.914], [7.989, 3.051, 1.991], [3.789, 1.955, 8.418], [1.928, 8.394, 3.833], [1.723, 7.266, 8.686], [5.569, 7.639, 3.58], [8.112, 4.767, 4.081], [7.823, 3.097, 3.634], [5.384, 6.131, 1.881], [7.512, 1.968, 4.86], [7.005, 1.437, 0.025], [1.224, 3.511, 5.131], [6.065, 2.846, 4.271], [2.026, 4.782, 0.118], [5.817, 3.826, 5.805], [3.823, 6.948, 7.939], [6.198, 8.366, 5.199], [1.587, 0.528, 8.085], [7.355, 2.816, 8.103], [7.661, 6.173, 6.68], [5.3, 1.976, 3.044], [8.398, 7.984, 4.832], [7.259, 2.937, 6.436]], "N": [[0.138, 0.77, 8.371], [5.643, 4.765, 2.24], [4.249, 0.148, 1.661], [1.884, 0.024, 6.627], [4.506, 5.799, 8.268], [8.644, 7.32, 6.083], [1.82, 1.212, 1.748], [2.242, 1.929, 8.514], [6.033, 8.84, 6.563], [8.573, 5.878, 1.598], [2.237, 8.667, 9.059], [1.701, 0.622, 4.203], [3.934, 4.275, 3.996], [0.046, 8.422, 1.295], [1.798, 2.467, 6.091], [1.703, 3.091, 3.591], [8.851, 7.412, 3.56], [2.045, 6.168, 0.558], [4.356, 0.703, 7.969], [1.669, 3.763, 1.151], [2.156, 7.393, 4.835], [2.322, 6.809, 7.307], [4.501, 3.146, 8.621], [4.535, 7.01, 2.725], [1.846, 5.566, 3.004], [6.009, 6.825, 0.767], [7.097, 8.958, 8.954], [0.134, 7.341, 8.567], [2.258, 7.99, 2.361], [2.059, 4.93, 5.465], [4.497, 4.316, 6.339], [6.757, 6.763, 7.629], [2.29, 4.347, 7.897], [6.165, 6.932, 4.701], [3.883, 2.239, 2.701]]}}, "run_times": ["melt and quenches on learned NEPs in LAMMPS, and an anneal on PET-MAD-S 1.6, 6 runs (100 atoms): 3,308 to 3,522 s each on 4 vCPUs (Intel Xeon).", "r²SCAN+rVV10 relaxation in VASP, 5 runs (100 atoms): 243 to 571 s each on 16 vCPUs (AMD EPYC, Intel Xeon).", "r²SCAN response to a field in VASP, with no result: 2,645 s on 16 vCPUs (AMD EPYC).", "r²SCAN+rVV10 elastic constants in VASP, 5 runs (100 atoms): 588 to 1,321 s each on 16 vCPUs (AMD EPYC, Intel Xeon).", "HSE06 levels in VASP, 4 runs (100 atoms): 39 to 75 s each on 16 vCPUs (AMD EPYC, Intel Xeon).", "r²SCAN optical spectrum in VASP, 4 runs (100 atoms): 180 to 306 s each on 16 vCPUs (AMD EPYC, Intel Xeon).", "r²SCAN response to a field in VASP, 3 runs (100 atoms): 649 to 905 s each on 16 vCPUs (AMD EPYC).", "r²SCAN+rVV10 force constants in VASP, with no result, 2 runs: 338 to 401 s each on 16 vCPUs (AMD EPYC, Intel Xeon).", "r²SCAN+rVV10 force constants in VASP (100 atoms): 312 s on 16 vCPUs (Intel Xeon)."]}